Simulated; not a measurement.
{"formula": "CsCrCl3", "space_group": "C2/c", "property": "relaxed structure and formation energy", "method": {"name": "r²SCAN+U+rVV10 (U = 1 eV on Cr)", "program": "dft", "known_error": "On oxides and halides with a U in our tests, it missed measured formation enthalpies by 0.03 eV per atom and volumes by 2% on average. Its competing phases and elements may have used any of our builds. Put on one zero, their energies agreed within 0.13 meV per atom in nine of ten, but about one magnetic run in fifty ended in another state."}, "notes": ["A learned potential took the relaxation's first steps, and DFT finished it. No distortion of lower symmetry was looked for, except any that an order of spins or orbitals brings, so the crystal may be unstable against one.", "The hull is built from a list of measured and predicted phases of these elements, in the same method. Most of those were relaxed by a learned potential and then loosely by DFT, which in a few left the potential's cell as it was.", "The energies of the metals with a U, and of O₂, F₂ and Cl₂, each have a shift that is fitted to measured formation enthalpies.", "A label such as Cl1 counts that element's sites, in the structure's order.", "The formation energy is relative to bcc Cs, Cr's fitted energy and Cl₂'s fitted energy.", "In our tests on five chlorides and bromides, the gap in r²SCAN with a U was up to 1.5 eV too narrow.", "r²SCAN+U+rVV10 can choose the wrong magnetic order, or give one to a crystal that really has none.", "With a U, an order of the d orbitals can distort a crystal far more than it really does."], "caution": "Some of these results are doubtful; see the notes after them.", "structure": {"cell": {"a": 7.249, "b": 12.277, "c": 6.157, "beta": 92.75}, "sites": [["Cs", "4e", 0, 0.3367, 0.25], ["Cr", "4a", 0, 0, 0], ["Cl", "4e", 0, 0.8464, 0.25], ["Cl", "8f", 0.2431, 0.0842, 0.2181]], "relaxed_in": "r²SCAN+U+rVV10 (U = 1 eV on Cr)", "before_relaxation": {"source": "a calculated one from the Materials Project", "space_group": "P6_3/mmc", "cell": {"a": 7.395, "c": 6.173}, "sites": [["Cs", "2c", "1/3", "2/3", 0.25], ["Cr", "2a", 0, 0, 0], ["Cl", "6h", 0.8456, 0.6912, 0.25]]}}, "values": {"formation_energy_eV_per_atom": -1.801, "energy_above_hull_meV_per_atom": 0, "band_gap_eV": 1.57, "gap_is_direct": false, "least_direct_gap_eV": 1.6, "density_g_per_cm3": 3.53, "volume_Å3_per_atom": 27.37, "magnetic_order": "antiferromagnetic", "kind_of_order_is_decided_in_this_method": true, "net_moment_μB_per_formula_unit": 0.0, "dimensions_of_bonding": 3, "is_polar": false, "nearest_neighbours_Å": {"Cr–Cl": 2.4, "Cs–Cl": 3.56}, "neighbours": {"Cs": "12 Cl at 3.56 to 3.81 Å [CsCl₁₂ anticuboctahedron]", "Cr": "6 Cl (2 at 2.40, 2 at 2.43 and 2 at 2.74 Å) and 2 Cr at 3.08 Å [CrCl₆ octahedron, uneven bonds, angles 83 to 97°]", "Cl1": "2 Cr at 2.43 Å (78° apart) and 4 Cs (2 at 3.63 and 2 at 3.81 Å)", "Cl2": "2 Cr at 2.40 and 2.74 Å (73° apart) and 4 Cs at 3.56 to 3.81 Å"}, "lowest_mixture_of_other_formulas": [{"formula": "Cs2CrCl4", "space_group": "Cmce", "share_of_atoms": 0.7, "formation_energy_eV_per_atom": -1.952, "structure_is_by_analogy": true}, {"formula": "CrCl2", "space_group": "Pnnm", "share_of_atoms": 0.3, "formation_energy_eV_per_atom": -1.346, "structure_is_from": "the Materials Project"}], "energy_above_that_mixture_meV_per_atom": -31}, "measured": ["Measured on CsCrCl3 (P63mc): volume 28.38 Å³/atom (diffraction)."], "notes_on_the_results": {"notes": ["The crystal's relaxation began in space group P6_3/mmc with 10 atoms in the primitive cell, and didn't keep that symmetry.", "Through its 6 Cl, Cr shares faces with 2 Cr. That count leaves out Cs.", "Another structure of this formula, one from the Materials Project in space group C2/m, lies 3 meV per atom above the crystal, which counts as a tie, and has nearly the same volume.", "Occupations of the d shells' natural orbitals, out of 1 for each spin, with U = 1 eV on Cr: Cr, majority 0.99 × 2, 0.98 × 2, 0.27 and minority 0.18, 0.09, 0.06, 0.05, 0.04.", "The electrons with a U may settle in several states, and this is the lowest that a search found in this cell. The orbitals with a U have less symmetry than the starting structure, and the atoms were free to follow.", "The band gap is indirect, from the zone-boundary point k = (0, 0, 0.5) to the zone-boundary point k = (0.5, 0.5, 0). The least direct gap lies at a point near k = (0.42, 0.58, 0.24). Here k is in the reciprocal axes of the conventional cell."]}, "run_times": {"relaxation_and_ground_state": ["The learned potential PET-OMat, first guess at the structure, which DFT may not use (10 atoms): 10 s on 4 vCPUs (AMD EPYC).", "r²SCAN+U+rVV10 single point (10 atoms, 36 k-points, spin-polarised): 23 s on 4 vCPUs (AMD EPYC).", "r²SCAN+U+rVV10 search for the lowest filling of the orbitals, 3 runs (10 atoms, spin-polarised, light settings): from 20 s to 4.2 min (both of those: 12 k-points) on 4 vCPUs (AMD EPYC), summing to 5.1 min.", "r²SCAN+U+rVV10 single point, 14 runs (10 atoms, spin-polarised): from 11 s (3×3×3 k-mesh, light settings) to 18 s (36 k-points) on 4 vCPUs (AMD EPYC), summing to 3.3 min.", "r²SCAN+U+rVV10 single point, 9 runs (spin-polarised): from 8 s (20 atoms, 16 k-points, light settings) to 19 s (10 atoms, 135 k-points) on 16 vCPUs (AMD EPYC), summing to 1.8 min.", "r²SCAN+U+rVV10 relaxation, 3 runs (10 atoms, spin-polarised): from 16 s (32 k-points, 7 steps) to 24 s (80 k-points, 8 steps) on 16 vCPUs (AMD EPYC), summing to 57 s.", "r²SCAN+U+rVV10 single point with band energies, 2 runs (10 atoms, 135 k-points, spin-polarised): 20 s (bands at 55 k-points) and 27 s (bands at 131 k-points) on 16 vCPUs (AMD EPYC).", "Together these used 91 vCPU-minutes."]}}